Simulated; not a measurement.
{"formula": "Y2IrGa3", "space_group": "Cm", "property": "Mössbauer parameters", "of": {"nucleus": "193Ir"}, "method": {"name": "r²SCAN", "program": "dft", "known_error": "These runs use's own PAW data, which differ from the ground state's."}, "notes": ["Spin–orbit coupling is left out, which can move the gradients at and beside Ir. In our tests it moved some heavy elements' by next to nothing, and Bi's in Bi₂Se₃ by over half."], "values": {"sites": {"Ir": {"isomer_shift_mm_per_s": 0.58, "quadrupole_splitting_mm_per_s": 1.38, "Vzz_1e21_V_per_m2": 8.63, "asymmetry": 0.48, "Vzz_axis": "towards a neighbouring Ga"}}}, "structure": {"cell": {"a": 10.404, "b": 4.275, "c": 7.104, "beta": 131.51}, "sites": [["Y", "2a", 0, 0, 0], ["Y", "2a", 0.0975, 0, 0.6061], ["Ir", "2a", 0.3885, 0, 0.6092], ["Ga", "2a", 0.3805, 0, 0.2163], ["Ga", "2a", 0.7039, 0, 0.0017], ["Ga", "2a", 0.7186, 0, 0.4175]], "relaxed_in": "r²SCAN", "starting_structure": "a calculated one from the Alexandria database"}, "ground_state": {"method": "r²SCAN", "program": "dft", "energy_above_hull_meV_per_atom": 36, "magnetic_order": "none"}, "notes_on_the_results": {"notes": ["The parameters are for atoms at rest. Velocities are for the γ ray of 73 keV. The splitting has the sign of eQVzz, for the ground level's tabulated quadrupole moment Q of +751 mb (Stone, IAEA, INDC(NDS)-0833, 2021).", "By Löwdin's projections in the DFT code, Ir's d orbitals hold 8.11 electrons, and dxy + dx²−y² − (dxz + dyz)/2 − dz² is 0.00, with z along the axis of Vzz. These counts move charge from anions to cations, so they compare only between sites with like neighbours, and to about 0.03 electron. A positive imbalance makes Vzz more positive, but uneven p orbitals, which aren't counted, often outweigh it.", "The isomer shift is against Ir metal, from the density at the nucleus by a straight line that is fitted to the measured shifts of 7 sites. So few sites make the known error itself unsure, and five of them are complex ions, which we calculated in salts of our own choice."]}, "run_times": {"this_property": ["r²SCAN single point with electric field gradients (6 atoms, 3,456 k-points): 97 s on 4 vCPUs (Intel Xeon).", "r²SCAN single point with electric field gradients on a coarser k-mesh as a check (6 atoms, 1,728 k-points): 2.4 min on 4 vCPUs (Intel Xeon).", "r²SCAN single point (6 atoms, 768 k-points): 67 s on 4 vCPUs (AMD EPYC).", "Together these used 20 vCPU-minutes."]}}